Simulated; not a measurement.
{"series": "Ions by the loss of I from MCl3I, in the gas", "what_changes": "the central atom, M", "about": "These values are gathered from the members' own records, and the series may have further members that aren't given here. A pair of members is compared in the methods that have both. The methods disagree on it if two put it in opposite orders, each by more than any stated margin, and it's otherwise too close to tell if one is within that margin. Signs are counted likewise. A percentage is null where the mean size is within the margin. Agreement between methods doesn't show that they're right.", "quantities": [{"quantity": "the threshold at 0 K of dissociative attachment, with the electron on what is lost, in eV", "methods_and_checks": ["A threshold is the least energy that an electron has to bring for the parts at rest, with no barrier or resonance calculated, and a negative one means that the step gives out energy. Single points in PySCF, in a triple-zeta basis with diffuse functions (quadruple zeta for CCSD(T)), on ωB97X-D3(BJ) structures, with a shared spin–orbit shift and, unless the value is vertical, zero-point energy. A member may never have been made. Each ion has the lowest form that any start reached. Other isomers weren't searched for, and may lie lower. Thresholds of attachment aren't checked against measurements."], "members": [{"member": "e⁻ + TiCl3I → TiCl3 + I⁻", "note": "ωB97M-V is 0.45 eV from CCSD(T) for this value, so the main value is unsure. CCSD(T) is unsure, since its triples move it by 0.76 eV for this value.", "ωB97M-V": -0.9, "PBE0-D3(BJ)": -0.59, "r²SCAN-D4": -0.31, "B2GP-PLYP-D3(BJ)": -0.2, "CCSD(T)": -0.45}, {"member": "e⁻ + ZrCl3I → ZrCl3 + I⁻", "ωB97M-V": 0.32, "PBE0-D3(BJ)": 0.44, "r²SCAN-D4": 0.44, "B2GP-PLYP-D3(BJ)": 0.64, "CCSD(T)": 0.43}, {"member": "e⁻ + HfCl3I → HfCl3 + I⁻", "ωB97M-V": 0.67, "PBE0-D3(BJ)": 0.73, "r²SCAN-D4": 0.7, "B2GP-PLYP-D3(BJ)": 0.92, "CCSD(T)": 0.71}, {"member": "e⁻ + VCl3I → VCl3 + I⁻", "note": "ωB97M-V is 0.49 eV from CCSD(T) for this value, so the main value is unsure. CCSD(T) is unsure, since its triples move it by 0.91 eV for this value.", "ωB97M-V": -1.57, "PBE0-D3(BJ)": -1.25, "r²SCAN-D4": -0.89, "B2GP-PLYP-D3(BJ)": -0.75, "CCSD(T)": -1.08}, {"member": "e⁻ + TaCl3I → TaCl3 + I⁻", "note": "The methods disagree on the spin of TaCl3: the triplet is lower in PBE0-D3(BJ), by up to 0.03 eV. The relaxed TaCl3 is taken as the singlet in every method. In ωB97M-V, TaCl3 is a mixture of spins (⟨S²⟩ is 0.43, against 0.00 for a pure singlet), and no energy is corrected for that.", "ωB97M-V": -0.19, "PBE0-D3(BJ)": 0.06, "r²SCAN-D4": -0.01, "B2GP-PLYP-D3(BJ)": 0.18, "CCSD(T)": -0.12}, {"member": "e⁻ + MoCl3I → MoCl3 + I⁻", "ωB97M-V": -1.01, "PBE0-D3(BJ)": -0.77, "r²SCAN-D4": -0.63, "B2GP-PLYP-D3(BJ)": -0.55, "CCSD(T)": -0.86}, {"member": "e⁻ + CCl3I → CCl3 + I⁻", "ωB97M-V": -1.37, "PBE0-D3(BJ)": -1.46, "r²SCAN-D4": -1.59, "B2GP-PLYP-D3(BJ)": -1.31, "CCSD(T)": -1.31}, {"member": "e⁻ + SiCl3I → SiCl3 + I⁻", "ωB97M-V": 0.15, "PBE0-D3(BJ)": 0.08, "r²SCAN-D4": -0.04, "B2GP-PLYP-D3(BJ)": 0.16, "CCSD(T)": 0.12}, {"member": "e⁻ + GeCl3I → GeCl3 + I⁻", "ωB97M-V": -0.5, "PBE0-D3(BJ)": -0.45, "r²SCAN-D4": -0.57, "B2GP-PLYP-D3(BJ)": -0.35, "CCSD(T)": -0.4}, {"member": "e⁻ + SnCl3I → SnCl3 + I⁻", "ωB97M-V": -0.59, "PBE0-D3(BJ)": -0.56, "r²SCAN-D4": -0.67, "B2GP-PLYP-D3(BJ)": -0.46, "CCSD(T)": -0.51}], "agreement": {"margin": 0.05, "all methods": {"on_each_member's_sign": {"agree": 8, "disagree": 1, "too_close_to_tell": 1}, "on_each_pair's_order": {"agree": 40, "disagree": 3, "too_close_to_tell": 2}}, "PBE0-D3(BJ) against ωB97M-V": {"on_each_member's_sign": {"agree": 9, "disagree": 1}, "on_each_pair's_order": {"agree": 42, "disagree": 1, "too_close_to_tell": 2}, "mean_difference": 0.122, "mean_absolute_difference_as_percent_of_the_mean_size": 21.2, "mean_absolute_difference_in_changes_between_members_as_percent_of_their_mean_size": 20.2}, "r²SCAN-D4 against ωB97M-V": {"on_each_member's_sign": {"agree": 8, "disagree": 0, "too_close_to_tell": 2}, "on_each_pair's_order": {"agree": 40, "disagree": 3, "too_close_to_tell": 2}, "mean_difference": 0.142, "mean_absolute_difference_as_percent_of_the_mean_size": 34.9, "mean_absolute_difference_in_changes_between_members_as_percent_of_their_mean_size": 41.7}, "B2GP-PLYP-D3(BJ) against ωB97M-V": {"on_each_member's_sign": {"agree": 9, "disagree": 1}, "on_each_pair's_order": {"agree": 41, "disagree": 3, "too_close_to_tell": 1}, "mean_difference": 0.327, "mean_absolute_difference_as_percent_of_the_mean_size": 45.0, "mean_absolute_difference_in_changes_between_members_as_percent_of_their_mean_size": 35.4}, "CCSD(T) against ωB97M-V": {"on_each_member's_sign": {"agree": 10, "disagree": 0}, "on_each_pair's_order": {"agree": 42, "disagree": 2, "too_close_to_tell": 1}, "mean_difference": 0.152, "mean_absolute_difference_as_percent_of_the_mean_size": 21.7, "mean_absolute_difference_in_changes_between_members_as_percent_of_their_mean_size": 20.3}}}, {"quantity": "the threshold at 0 K of dissociative ionisation, in eV", "methods_and_checks": ["A threshold is the least energy that an electron has to bring for the parts at rest, with no barrier or resonance calculated, and a negative one means that the step gives out energy. Single points in PySCF, in a triple-zeta basis with diffuse functions (quadruple zeta for CCSD(T)), on ωB97X-D3(BJ) structures, with a shared spin–orbit shift and, unless the value is vertical, zero-point energy. A member may never have been made. Each ion has the lowest form that any start reached. Other isomers weren't searched for, and may lie lower. The check that follows covers only the members that are marked as within it. On 16 measured thresholds of dissociative ionisation (of halomethanes, three hydrides and three carbonyls), ωB97M-V is off by a mean of 0.25 eV (2.1%), which passes the limit of 3% that was set beforehand, as do its trends."], "members": [{"member": "e⁻ + TiCl3I → TiCl3⁺ + I + 2 e⁻", "ωB97M-V": 11.2, "PBE0-D3(BJ)": 11.35, "r²SCAN-D4": 11.36, "B2GP-PLYP-D3(BJ)": 11.47, "CCSD(T)": 11.34}, {"member": "e⁻ + ZrCl3I → ZrCl3⁺ + I + 2 e⁻", "ωB97M-V": 11.13, "PBE0-D3(BJ)": 11.22, "r²SCAN-D4": 11.21, "B2GP-PLYP-D3(BJ)": 11.39, "CCSD(T)": 11.25}, {"member": "e⁻ + HfCl3I → HfCl3⁺ + I + 2 e⁻", "ωB97M-V": 11.37, "PBE0-D3(BJ)": 11.45, "r²SCAN-D4": 11.48, "B2GP-PLYP-D3(BJ)": 11.59, "CCSD(T)": 11.45}, {"member": "e⁻ + TaCl3I → TaCl3⁺ + I + 2 e⁻", "ωB97M-V": 10.43, "PBE0-D3(BJ)": 10.55, "r²SCAN-D4": 10.48, "B2GP-PLYP-D3(BJ)": 10.59, "CCSD(T)": 10.42}, {"member": "e⁻ + MoCl3I → MoCl3⁺ + I + 2 e⁻", "ωB97M-V": 11.02, "PBE0-D3(BJ)": 11.17, "r²SCAN-D4": 11.15, "B2GP-PLYP-D3(BJ)": 11.22, "CCSD(T)": 11.06}, {"member": "e⁻ + SiCl3I → SiCl3⁺ + I + 2 e⁻", "ωB97M-V": 10.83, "PBE0-D3(BJ)": 11.0, "r²SCAN-D4": 10.94, "B2GP-PLYP-D3(BJ)": 10.91, "CCSD(T)": 10.89}, {"member": "e⁻ + GeCl3I → GeCl3⁺ + I + 2 e⁻", "ωB97M-V": 10.91, "PBE0-D3(BJ)": 11.04, "r²SCAN-D4": 11.03, "B2GP-PLYP-D3(BJ)": 11.03, "CCSD(T)": 10.98}, {"member": "e⁻ + SnCl3I → SnCl3⁺ + I + 2 e⁻", "ωB97M-V": 11.01, "PBE0-D3(BJ)": 11.1, "r²SCAN-D4": 11.11, "B2GP-PLYP-D3(BJ)": 11.13, "CCSD(T)": 11.08}], "agreement": {"margin": 0.05, "all methods": {"on_each_member's_sign": {"agree": 8, "disagree": 0}, "on_each_pair's_order": {"agree": 25, "disagree": 0, "too_close_to_tell": 3}}, "PBE0-D3(BJ) against ωB97M-V": {"on_each_member's_sign": {"agree": 8, "disagree": 0}, "on_each_pair's_order": {"agree": 25, "disagree": 0, "too_close_to_tell": 3}, "mean_difference": 0.123, "mean_absolute_difference_as_percent_of_the_mean_size": 1.1, "mean_absolute_difference_in_changes_between_members_as_percent_of_their_mean_size": 12.3}, "r²SCAN-D4 against ωB97M-V": {"on_each_member's_sign": {"agree": 8, "disagree": 0}, "on_each_pair's_order": {"agree": 27, "disagree": 0, "too_close_to_tell": 1}, "mean_difference": 0.108, "mean_absolute_difference_as_percent_of_the_mean_size": 1.0, "mean_absolute_difference_in_changes_between_members_as_percent_of_their_mean_size": 11.9}, "B2GP-PLYP-D3(BJ) against ωB97M-V": {"on_each_member's_sign": {"agree": 8, "disagree": 0}, "on_each_pair's_order": {"agree": 27, "disagree": 0, "too_close_to_tell": 1}, "mean_difference": 0.179, "mean_absolute_difference_as_percent_of_the_mean_size": 1.6, "mean_absolute_difference_in_changes_between_members_as_percent_of_their_mean_size": 26.0}, "CCSD(T) against ωB97M-V": {"on_each_member's_sign": {"agree": 8, "disagree": 0}, "on_each_pair's_order": {"agree": 27, "disagree": 0, "too_close_to_tell": 1}, "mean_difference": 0.0713, "mean_absolute_difference_as_percent_of_the_mean_size": 0.7, "mean_absolute_difference_in_changes_between_members_as_percent_of_their_mean_size": 16.6}}}, {"quantity": "the threshold at 0 K of dissociative attachment, with the electron on what remains, in eV", "methods_and_checks": ["A threshold is the least energy that an electron has to bring for the parts at rest, with no barrier or resonance calculated, and a negative one means that the step gives out energy. Single points in PySCF, in a triple-zeta basis with diffuse functions (quadruple zeta for CCSD(T)), on ωB97X-D3(BJ) structures, with a shared spin–orbit shift and, unless the value is vertical, zero-point energy. A member may never have been made. Each ion has the lowest form that any start reached. Other isomers weren't searched for, and may lie lower. Thresholds of attachment aren't checked against measurements."], "members": [{"member": "e⁻ + TiCl3I → TiCl3⁻ + I", "note": "ωB97M-V is 0.69 eV from CCSD(T) for this value, so the main value is unsure. CCSD(T) is unsure, since its triples move it by 1.10 eV for this value.", "ωB97M-V": -0.16, "PBE0-D3(BJ)": 0.34, "r²SCAN-D4": 0.85, "B2GP-PLYP-D3(BJ)": 0.72, "CCSD(T)": 0.53}, {"member": "e⁻ + ZrCl3I → ZrCl3⁻ + I", "note": "The methods disagree on the spin of ZrCl3⁻: the triplet is lower in PBE0-D3(BJ), by up to 0.02 eV. The relaxed ZrCl3⁻ is taken as the singlet in every method. In the reference determinant of B2GP-PLYP-D3(BJ), ZrCl3⁻ is a mixture of spins (⟨S²⟩ is 0.62, against 0.00 for a pure singlet), which makes B2GP-PLYP-D3(BJ) less sure.", "ωB97M-V": 1.83, "PBE0-D3(BJ)": 2.12, "r²SCAN-D4": 2.16, "B2GP-PLYP-D3(BJ)": 2.26, "CCSD(T)": 1.91}, {"member": "e⁻ + HfCl3I → HfCl3⁻ + I", "ωB97M-V": 2.26, "PBE0-D3(BJ)": 2.5, "r²SCAN-D4": 2.6, "B2GP-PLYP-D3(BJ)": 2.5, "CCSD(T)": 2.2}, {"member": "e⁻ + TaCl3I → TaCl3⁻ + I", "note": "The doublet of TaCl3⁻ lies too close to its quartet to be sure of its spin.", "ωB97M-V": 1.47, "PBE0-D3(BJ)": 1.61, "r²SCAN-D4": 1.71, "B2GP-PLYP-D3(BJ)": 1.85, "CCSD(T)": 1.52}, {"member": "e⁻ + MoCl3I → MoCl3⁻ + I", "note": "CCSD(T) is unsure, since its triples move it by 0.64 eV for this value.", "ωB97M-V": -0.61, "PBE0-D3(BJ)": -0.2, "r²SCAN-D4": 0.07, "B2GP-PLYP-D3(BJ)": -0.03, "CCSD(T)": -0.41}, {"member": "e⁻ + SiCl3I → SiCl3⁻ + I", "ωB97M-V": 0.05, "PBE0-D3(BJ)": 0.26, "r²SCAN-D4": 0.27, "B2GP-PLYP-D3(BJ)": 0.23, "CCSD(T)": 0.15}, {"member": "e⁻ + GeCl3I → GeCl3⁻ + I", "ωB97M-V": -1.45, "PBE0-D3(BJ)": -1.22, "r²SCAN-D4": -1.28, "B2GP-PLYP-D3(BJ)": -1.24, "CCSD(T)": -1.31}, {"member": "e⁻ + SnCl3I → SnCl3⁻ + I", "ωB97M-V": -1.75, "PBE0-D3(BJ)": -1.58, "r²SCAN-D4": -1.64, "B2GP-PLYP-D3(BJ)": -1.68, "CCSD(T)": -1.7}], "agreement": {"margin": 0.05, "all methods": {"on_each_member's_sign": {"agree": 5, "disagree": 2, "too_close_to_tell": 1}, "on_each_pair's_order": {"agree": 27, "disagree": 1}}, "PBE0-D3(BJ) against ωB97M-V": {"on_each_member's_sign": {"agree": 6, "disagree": 1, "too_close_to_tell": 1}, "on_each_pair's_order": {"agree": 27, "disagree": 1}, "mean_difference": 0.274, "mean_absolute_difference_as_percent_of_the_mean_size": 22.9, "mean_absolute_difference_in_changes_between_members_as_percent_of_their_mean_size": 7.8}, "r²SCAN-D4 against ωB97M-V": {"on_each_member's_sign": {"agree": 5, "disagree": 2, "too_close_to_tell": 1}, "on_each_pair's_order": {"agree": 27, "disagree": 1}, "mean_difference": 0.388, "mean_absolute_difference_as_percent_of_the_mean_size": 32.4, "mean_absolute_difference_in_changes_between_members_as_percent_of_their_mean_size": 18.3}, "B2GP-PLYP-D3(BJ) against ωB97M-V": {"on_each_member's_sign": {"agree": 5, "disagree": 1, "too_close_to_tell": 2}, "on_each_pair's_order": {"agree": 27, "disagree": 1}, "mean_difference": 0.371, "mean_absolute_difference_as_percent_of_the_mean_size": 31.0, "mean_absolute_difference_in_changes_between_members_as_percent_of_their_mean_size": 16.6}, "CCSD(T) against ωB97M-V": {"on_each_member's_sign": {"agree": 6, "disagree": 1, "too_close_to_tell": 1}, "on_each_pair's_order": {"agree": 27, "disagree": 1}, "mean_difference": 0.156, "mean_absolute_difference_as_percent_of_the_mean_size": 14.3, "mean_absolute_difference_in_changes_between_members_as_percent_of_their_mean_size": 12.4}}}]}